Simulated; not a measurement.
{"film": "amorphous In–Zn oxide (In:Zn = 1:2)", "defect": "one H in an oxygen vacancy", "series": "Single H atoms in oxygen vacancies in amorphous In–Zn oxide (In:Zn = 1:2), from site to site", "method": "Plane-wave PAW DFT in our DFT code, at the one k-point (¼, ¼, ¼) and at the film's own fixed lattice. r²SCAN found the structures, with the middle of a smooth cutoff at 330 eV in the searches and then at 540 eV. HSE06, DD-PBE0 and HISS are single points at those structures, at 510 eV. DD-PBE0 has 1/ε∞ = 0.249 of exact exchange, by the film's calculated ε∞, and HISS is a double range-separated hybrid. An even number of electrons was relaxed without spin, and then tested for a lower magnetic state in r²SCAN, but in the hybrids only at saddles with a narrow gap. \"HSE06, relaxed\" is no single point, but has each structure converged again in HSE06. At each charge DFT relaxed starting structures about the site, and for a full shell that stayed there a learned potential proposed more. The lowest form at the site was taken, which needn't be the lowest in the cell. Where hops were searched, it then settled, step by step, into any lower minimum that it reaches with its electrons kept, either over less than 0.2 eV or, if that minimum is no hop away, by a way no higher than its lowest hop. Values are for the settled form unless they say otherwise. Only forms with the H on metal were searched, and a hydroxyl beside trapped electrons may lie lower. Further electrons count as the defect's if a metal within 4.2 Å of the H has a good share of them, so their trap may be a new bond beside it. Some starts at −1 moved metals or an O by 1 to 3 Å to make room for one, and how fast such a form arises is unknown. The learned potential followed up only the first round of those starts, and only where that gave a new or lower form. A formation energy has the Fermi level at the conduction edge, counts O from ½O₂ and H from ½H₂ at rest, and has Kumagai and Oba's correction for a charge's images. A level (q/q′) is the Fermi level at which those charges tie. Levels are counted from the same method's conduction edge in the perfect cell, with its atoms at rest, so a negative one is in the gap and a positive one in the band. That edge is at Γ, from a 2×2×2 mesh. Electrons that spread over more than a quarter of the atoms are the band's, and give no value. Atoms' shares and charges, lengths and harmonic wavenumbers are r²SCAN's. A free energy adds the ideal gas and three modes for each atom that comes or goes, and no other change in the film's vibrations or edges. To see whether the glass itself had relaxed, each full shell's form was undone, with any missing O put back in the best of up to 25 holes. A form one hop away wasn't, and may include such a gain. It's the end of one of the lowest few hops, and others may end lower. In, Ga and Zn count as bonded to O within 2.65, 2.35 and 2.5 Å, and to H within 2.45, 2.2 and 2.25. A bond to O is broken or made if it passes that by 0.15 Å on both sides. Coordinates are in Å from the O, the vacant site, the H or the middle of two H.", "film's_making": "The film is modelled by 7 cubic, periodic and stoichiometric cells of 156 atoms, with no surface and no hydrogen of their own. A learned potential cooled each from a melt, at 10 K/ps from 1,900 to 700 K, at no pressure. 1 more of this film's cells was dropped for beginning to crystallise. r²SCAN relaxed the cells to zero pressure, though a cube keeps a shear stress of about 1 GPa, and aged them: it put a vacancy (neutral, and +2) or a proton at each O, or a hydride beside each metal atom, relaxed, undid that and relaxed again, and kept any form that was over 0.04 eV lower with no O–O or metal–metal bond. A wider search can still find lower ones. A sputtered or ALD film isn't made so, and its structure may differ.", "known_errors": "At 34 sites r²SCAN's search was repeated with twice the effort and another seed. Of their 60 forms, 49 kept their energy within 0.05 eV. Seven came out lower, by up to 0.4 eV (about 30% of r²SCAN's gap), and four higher, by up to 0.75. Forms in five compositions were relaxed again in cells eight times as large, in r²SCAN at the lower cutoff and with no new search. Some bare vacancies then gave their electrons to the band, and fell by 0.4 to 1.5 eV (30% of r²SCAN's gap or more), so the small cell can hold forms that a film wouldn't. They were all three neutral ones whose filled level lay within 0.3 eV of the conduction edge, three of 13 from there to 0.7, and seven of nine at +1 within 0.6, but none of 13 deeper forms. With electrons kept at the defect, 39 levels moved by 0.05 eV (root mean square; 4% of that gap), and 81 formation energies by 0.06, but 20 others, in which more than five atoms move over 0.5 Å, by 0.18 (15%). At the same structures, 16 r²SCAN levels differed in VASP by 0.04 eV, and 40 formation energies by 0.07 (root mean squares; 3 and 5% of the gap). From each method's conduction edge, 29 levels lay on average 0.57 eV higher in r²SCAN than in the RPA with G₀W₀'s edge, and 0.40 higher in HSE06 (19 and 14% of G₀W₀'s gap). DD-PBE0's and HISS's differed from the RPA's by 2 and 5% of it (root mean squares), though their gaps are 17% wider. Those tests were made before starts that rearrange the film were added at −1. With about twice the starts, that form's energy then stayed within 0.05 eV at 11 of 16 sites, fell at two, by up to 0.7 eV (about half of r²SCAN's gap), and rose at three, by up to 0.5. In cells eight times as large, 20 forms with two electrons trapped beside one H were relaxed again too. Five of the nine whose filled level lay over r²SCAN's conduction edge or within 0.3 eV of it gave them to the band, but none of 11 deeper ones. With their electrons kept, their levels moved by 0.05 eV (root mean square; 3% of r²SCAN's gap). ", "lab_check": "We found no measured thermodynamic level or formation energy of this defect in an amorphous film, so those and their trends with composition are unchecked. In crystalline ZnO, r²SCAN makes H on an O site a shallow donor, as is observed. Five of hydrogen's harmonic wavenumbers in crystalline ZnO and In₂O₃ were 5.3% from measured ones in r²SCAN (root mean square, with the stretches' anharmonicity taken out), which just misses our bar of 5%. This defect's two were 8% low and 5% high. HSE06's gap of amorphous InGaZnO₄ is 21% under measured ones, and DD-PBE0's and HISS's are 8 to 9% over.", "cell": {"atoms": "In24 Zn48 O84", "side_Å": 12.46, "film's_density_g/cm³": 6.17}, "site": "cell 1, site 98 (In4), an O that was chosen at random, apart from its cell's others", "that_O_in_the_perfect_film": {"its_metals_(and_how_many_O_each_has)": "In at 2.11 Å (5 O), In at 2.13 Å (5 O), In at 2.26 Å (6 O), In at 2.32 Å (6 O)", "Bader_charge_e": -1.29, "electron's_potential_energy_over_the_mean_at_O_eV": -0.45, "atoms_within_3.5_Å_xyz": "O 0.00 0.00 0.00; In -1.93 0.61 0.61; In 0.40 -2.07 0.34; In 0.67 0.00 -2.16; In 1.53 0.97 1.44; O 1.97 -1.12 1.51; O -1.53 2.34 -0.54; Zn 0.61 2.82 -0.62; O 2.38 1.89 -0.25; O 2.54 -0.63 -1.60; O -1.27 -0.25 -2.87; O -1.60 -2.65 0.70; O 0.49 -2.58 -1.85; O 0.42 2.08 -2.50; O -2.01 -0.40 2.57; O 0.46 2.86 1.59"}, "cell's_gap_eV": {"r²SCAN": 0.96, "HSE06": 2.05, "DD-PBE0": 2.73, "HISS": 2.94, "HSE06, relaxed": 2.13}, "calculated_static_permittivity_in_the_correction": 14.1, "charges": [{"charge": "+1", "starting_structures": "28", "hydrogen_is": "H on metal", "hydrogen": [{"nearest_O_Å": 2.668, "its_metals": "In at 1.86 Å (4 O), In at 1.99 Å (4 O)", "Bader_charge_e": -0.47}], "from_the_chosen_site_Å": 0.38, "film's_change": {"furthest_move": "O by 0.98 Å", "move_over_0.5_Å": "2 O, 1 Zn and 1 In", "bonds_broken": "2 In–O and 2 Zn–O", "bonds_made": "1 In–O and 2 Zn–O"}, "atoms_within_3.5_Å_xyz": "H 0.00 0.00 0.00; In -1.69 0.62 0.45; In 0.82 -1.78 0.32; O 2.17 -0.97 -1.21; O -1.18 2.31 -0.73; In 0.99 -0.07 -2.61; O -1.19 -2.50 0.43; O 2.23 -0.82 1.50; In 1.99 1.32 1.72; O -1.71 -0.33 2.41; Zn 0.93 2.75 -0.78; O 2.59 1.80 -0.28; O -0.99 -0.28 -3.09; O 0.66 2.90 1.47; O -3.39 -0.38 -0.04; O 0.75 2.02 -2.70", "H's_wavenumbers_cm⁻¹": [1477, 893, 474], "formation_energy_eV": {"r²SCAN": 2.97, "HSE06": 2.86, "DD-PBE0": 3.17, "HISS": 3.4, "HSE06, relaxed": 2.88}, "of_which_the_images'_correction_in_r²SCAN_eV": 0.09, "to_add_for_a_free_energy_eV": {"note": "Those two gases can't be in equilibrium together. In H₂, water sets a far lower potential for O, which wasn't calculated."}}, {"charge": "0", "starting_structures": "10, of which 1 trapped their charge elsewhere in the film and 7 gave electrons to the conduction band", "hydrogen_is": "H on metal", "hydrogen": [{"nearest_O_Å": 2.627, "its_metals": "In at 1.83 Å (4 O), In at 2.11 Å (5 O), In at 2.43 Å (3 O)", "Bader_charge_e": -0.48}], "trapped_electrons": {"of_the_highest_filled_level": "In with 3 O has 24% (and gains 0.46 e)"}, "from_the_chosen_site_Å": 0.77, "film's_change": {"furthest_move": "Zn by 0.67 Å", "move_over_0.5_Å": "1 Zn and 2 O", "bonds_broken": "1 Zn–O", "bonds_made": "2 Zn–O"}, "trapped_electrons'_Kohn–Sham_level_eV": {"r²SCAN": 0.2, "HSE06": -0.29, "DD-PBE0": -0.93, "HISS": -0.8}, "formation_energy_eV": {"r²SCAN": 4.56, "HSE06": 4.36, "DD-PBE0": 4.38, "HISS": 4.74}}, {"charge": "−1", "starting_structures": "127, of which 63 gave electrons to the conduction band and 11 trapped their charge elsewhere in the film", "hydrogen_is": "H on metal", "hydrogen": [{"nearest_O_Å": 2.615, "its_metals": "In at 1.86 Å (5 O), In at 1.92 Å (5 O)", "Bader_charge_e": -0.47}], "trapped_electrons": {"in_a_bond_whose_level_is_mixed_with_r²SCAN's_highest_valence_state,_or_lies_under_it": "In with 3 O (and gains 0.78 e), In with 5 O (and gains 0.40 e)", "closest_of_those_metals": "In–In at 2.91 Å, against 3.61 in the perfect film"}, "from_the_chosen_site_Å": 1.02, "film's_change": {"furthest_move": "O by 3.16 Å", "move_over_0.5_Å": "6 O, 2 In and 1 Zn", "bonds_broken": "4 In–O and 4 Zn–O", "bonds_made": "4 In–O and 4 Zn–O"}, "atoms_within_3.5_Å_xyz": "H 0.00 0.00 0.00; In 0.14 -0.83 1.66; In 0.61 0.64 -1.70; O -0.55 1.19 2.26; O 0.68 -1.83 -1.93; O 2.53 0.25 -1.10; O -1.33 0.46 -2.42; O -1.74 -1.81 1.45; In -2.06 1.85 0.89; O 2.07 -0.03 2.17; Zn -1.30 -1.51 -2.49; Zn 2.57 -1.77 -1.15; O 0.36 2.80 -1.75", "H's_wavenumbers_cm⁻¹": [1630, 661, 577], "trapped_electrons'_Kohn–Sham_level_eV": {"HSE06": -1.39, "DD-PBE0": -2.05, "HISS": -2.02, "HSE06, relaxed": -1.42}, "formation_energy_eV": {"r²SCAN": 4.7, "HSE06": 4.27, "DD-PBE0": 3.98, "HISS": 4.13, "HSE06, relaxed": 4.24}, "of_which_the_images'_correction_in_r²SCAN_eV": 0.09, "to_add_for_a_free_energy_eV": {"note": "Those two gases can't be in equilibrium together. In H₂, water sets a far lower potential for O, which wasn't calculated."}}], "level_(+1/−1)_from_the_conduction_edge_eV": {"r²SCAN": 0.86, "HSE06": 0.71, "DD-PBE0": 0.41, "HISS": 0.37, "HSE06, relaxed": 0.68}, "stable_charge_at_the_conduction_edge,_before_any_hop": {"r²SCAN": "+1", "HSE06": "+1", "DD-PBE0": "+1", "HISS": "+1", "HSE06, relaxed": "+1"}, "those_methods_agree_on_it": true, "formation_energy_of_this_site's_vacancy_with_no_H,_before_any_settling_elsewhere,_by_charge_eV": {"+2": {"r²SCAN": 3.17, "HSE06": 3.34, "DD-PBE0": 3.96, "HISS": 4.46, "HSE06, relaxed": 3.39}, "0": {"r²SCAN": 3.33, "HSE06": 2.99, "DD-PBE0": 3.01, "HISS": 3.44, "HSE06, relaxed": 2.98}}, "energy_of_filling_it_from_H₂,_for_each_H,_with_electrons_at_the_conduction_edge_eV": {"from charge 0 to +1": {"r²SCAN": -0.35, "HSE06": -0.12, "DD-PBE0": 0.16, "HISS": -0.04, "HSE06, relaxed": -0.1}, "from charge +2 to +1": {"r²SCAN": -0.19, "HSE06": -0.48, "DD-PBE0": -0.79, "HISS": -1.06, "HSE06, relaxed": -0.51}}, "notes": ["At charge 0, in r²SCAN, HSE06 and relaxed HSE06, the highest filled level lies over the conduction edge or within 0.6 eV of it, so in a larger cell the band may take its electrons.", "At charge 0, relaxing in HSE06 led to another structure, with a move of 0.8 Å, so that has no value."], "note_on_the_runs": "A run of rough relaxations has up to four, with the time of all and the steps of the longest.", "run_times": ["rough r²SCAN relaxations of a search, in our DFT code, 20 runs (156 atoms): 40 to 504 s each on 8 vCPUs (AMD EPYC).", "relaxations with a learned potential, and not DFT, 2 runs (156 atoms): 5 to 6 s each on one shared H100.", "rough r²SCAN relaxations of a search, in our DFT code, 58 runs (156 atoms): 72 to 2,573 s each on 4 vCPUs (AMD EPYC, AMD EPYC 9755, Intel Xeon).", "r²SCAN relaxation and single point, in our DFT code, 6 runs (156 atoms): 111 to 665 s each on 8 vCPUs (AMD EPYC, AMD EPYC 9755, Intel Xeon).", "single points in HSE06, DD-PBE0, HISS, with the search for lower states, in our DFT code (156 atoms): 621 s on 16 vCPUs (AMD EPYC).", "HSE06 relaxation and single point, in our DFT code (156 atoms): 483 s on 16 vCPUs (AMD EPYC).", "single points in HSE06, DD-PBE0, HISS, with the search for lower states, in our DFT code, 2 runs (156 atoms): 33 to 81 s each on one H200.", "HSE06 relaxation and single point, in our DFT code, 2 runs (156 atoms): 17 to 23 s each on one H200.", "r²SCAN force constants by finite differences, in our DFT code, 3 runs (156 atoms): 137 to 236 s each on 8 vCPUs (AMD EPYC, AMD EPYC 9755, Intel Xeon).", "single points in HSE06, DD-PBE0, HISS, with the search for lower states, in our DFT code, 2 runs (156 atoms): 40 to 109 s each on one H100.", "HSE06 relaxation and single point, in our DFT code, 2 runs (156 atoms): 27 to 48 s each on one H100.", "the molecule O₂ in each method, in our DFT code (2 atoms): 65 s on one H200.", "the molecule H₂ in each method, in our DFT code (2 atoms): 80 s on one H200.", "rough r²SCAN relaxations of a search, in our DFT code (156 atoms): 11 s on one H200.", "r²SCAN relaxation and single point, in our DFT code (156 atoms): 20 s on one H200.", "single points in r²SCAN, HSE06, DD-PBE0, HISS, with the search for lower states, in our DFT code (156 atoms): 101 s on one H200.", "single points in HSE06, with the search for lower states, in our DFT code (156 atoms): 31 s on one H200."]}